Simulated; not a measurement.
{"formula": "YTa7O19", "space_group": "P-6c2", "property": "phonon spectrum", "method": {"name": "harmonic phonons by finite displacements in r²SCAN", "program": "The DFT code for the forces and phonopy 4.13 for the dynamical matrices, with our own scripts for the force constants, their interpolation and the sums", "known_error": "In our tests of r²SCAN on insulators without moments, the highest optical frequency at Γ, without any longitudinal shift, was typically 1.3% from the measured one (91 crystals) and the entropy at 298 K 1.2% (62), with nine in ten within about 6 and 4%, but one soft polar mode was 30% too low. Those tests had phonopy's usual interpolation, and not this one, which hasn't been tested against measurement. It's least sure for the softest sound waves, which it can make too stiff or too soft, and so for the displacements, above all in layers, chains or molecules."}, "notes": ["The force constants are from frozen waves at 4 distinct wavevectors, on a superlattice that is at least 12 Å across.", "The LO–TO splitting is from Born charges and ε∞ found by perturbation theory with r²SCAN.", "The sums over the modes are given whether or not the crystal survives to each temperature, and leave out anharmonicity and thermal expansion.", "An instability between the calculated wavevectors could be missed, as could a weak one to a uniform strain.", "The Debye temperature is that of a Debye spectrum with the same mean frequency, and can lie far from the usual one, which rests on the sound waves.", "The values leave out spin–orbit coupling.", "The remaining notes are on the crystal's structure and ground state.", "In a wide-gap oxide of Ti, V, Nb, Ta, Mo or W, the gap in r²SCAN is typically 0 to 15% below the measured edge of absorption, by our tests.", "With spin–orbit coupling a gap in r²SCAN is usually too narrow, so it needn't be nearer the real one than the gap without."], "caution": "The crystal's structure or ground state is in some doubt; see the notes after the results.", "values": {"has_imaginary_modes": false, "highest_frequency_cm-1": 991, "optical_frequencies_at_gamma_cm-1": [42, 42, 48, 48, 57, 57, 83, 84, 84, 88, 93, 96, 96, 100, 100, 124, 134, 134, 155, 155, 156, 156, 158, 162, 163, 163, 164, 164, 166, 168, 168, 170, 170, 170, 177, 177, 185, 185, 186, 190, 191, 191, 200, 200, 209, 216, 218, 219, 219, 223, 224, 224, 224, 234, 237, 242, 242, 242, 244, 262, 262, 270, 270, 274, 279, 279, 284, 293, 293, 298, 298, 309, 309, 312, 312, 314, 314, 318, 325, 325, 325, 332, 339, 339, 344, 344, 348, 352, 354, 354, 361, 361, 376, 376, 377, 388, 388, 400, 400, 410, 410, 411, 415, 422, 426, 435, 470, 471, 471, 472, 472, 479, 489, 492, 492, 501, 501, 506, 506, 533, 536, 536, 564, 564, 569, 572, 591, 591, 630, 630, 632, 633, 638, 639, 659, 659, 661, 661, 683, 683, 689, 689, 706, 706, 713, 713, 768, 853, 853, 886, 886, 888, 888, 924, 924, 926, 926, 938, 991], "frequencies_at_zone_boundary_cm-1": {"A": [25, 25, 25, 25, 55, 55, 55, 55, 55, 55, 87, 87, 89, 89, 89, 89, 116, 116, 116, 116, 145, 145, 159, 159, 160, 160, 160, 160, 167, 167, 168, 168, 168, 168, 174, 174, 174, 174, 188, 188, 188, 188, 188, 188, 206, 206, 206, 206, 206, 206, 218, 218, 226, 226, 236, 236, 237, 237, 237, 237, 243, 243, 265, 265, 265, 265, 286, 286, 286, 286, 293, 293, 305, 305, 305, 305, 315, 315, 320, 320, 320, 320, 327, 327, 342, 342, 342, 342, 350, 350, 356, 356, 356, 356, 383, 383, 383, 383, 389, 389, 406, 406, 406, 406, 413, 413, 429, 429, 466, 466, 473, 473, 481, 481, 481, 481, 484, 484, 504, 504, 504, 504, 545, 545, 545, 545, 570, 570, 616, 616, 616, 616, 633, 633, 638, 638, 661, 661, 661, 661, 686, 686, 686, 686, 710, 710, 710, 710, 768, 768, 853, 853, 887, 887, 887, 887, 925, 925, 925, 925, 991, 991], "M": [41, 46, 53, 58, 61, 65, 75, 83, 87, 90, 91, 91, 91, 98, 100, 101, 118, 119, 122, 122, 125, 126, 127, 131, 139, 147, 150, 150, 160, 161, 163, 163, 165, 167, 169, 177, 180, 180, 182, 188, 189, 191, 197, 202, 204, 209, 210, 214, 220, 222, 223, 226, 231, 233, 233, 235, 238, 238, 244, 252, 253, 253, 259, 264, 264, 266, 270, 278, 279, 282, 282, 285, 287, 290, 293, 298, 299, 301, 306, 311, 312, 312, 318, 319, 324, 327, 330, 332, 333, 342, 353, 362, 362, 363, 370, 375, 375, 387, 395, 395, 401, 404, 409, 411, 423, 425, 428, 446, 448, 454, 459, 468, 470, 486, 491, 492, 501, 523, 528, 532, 538, 556, 557, 565, 573, 580, 586, 589, 610, 612, 618, 619, 626, 637, 652, 657, 660, 661, 672, 673, 678, 682, 707, 711, 727, 728, 735, 736, 775, 782, 828, 829, 853, 861, 880, 881, 890, 897, 911, 914, 939, 946], "L": [44, 44, 55, 55, 72, 72, 77, 77, 87, 87, 91, 91, 93, 93, 101, 101, 109, 109, 122, 122, 126, 126, 133, 133, 140, 140, 156, 156, 160, 160, 162, 162, 169, 169, 172, 172, 176, 176, 185, 185, 190, 190, 201, 201, 204, 204, 215, 215, 224, 224, 227, 227, 232, 232, 234, 234, 236, 236, 248, 248, 252, 252, 260, 260, 270, 270, 273, 273, 279, 279, 284, 284, 290, 290, 295, 295, 298, 298, 311, 311, 313, 313, 318, 318, 322, 322, 328, 328, 339, 339, 359, 359, 367, 367, 373, 373, 376, 376, 400, 400, 403, 403, 410, 410, 417, 417, 441, 441, 451, 451, 460, 460, 486, 486, 490, 490, 507, 507, 534, 534, 541, 541, 566, 566, 567, 567, 597, 597, 610, 610, 619, 619, 631, 631, 654, 654, 659, 659, 675, 675, 679, 679, 709, 709, 728, 728, 735, 735, 778, 778, 829, 829, 857, 857, 881, 881, 893, 893, 913, 913, 943, 943]}, "dispersion_cm-1": {"(ζ, 0, 0)": {"ζ = 0": [0, 0, 0, 42, 42, 48, 48, 57, 57, 83, 84, 84, 88, 93, 96, 96, 100, 102, 124, 134, 134, 155, "…", 912, 924, 924, 926, 926, 938, 991], "ζ = 1/4*": [42, 48, 57, 57, 63, 67, 70, 72, 79, 81, 88, 91, 93, 99, 99, "…", 904, 920, 922, 942, 958], "ζ = 1/2": [41, 46, 53, 58, 61, 65, 75, 83, 87, 90, 91, 91, 91, 98, 100, "…", 897, 911, 914, 939, 946]}, "(ζ, ζ, 0)": {"ζ = 0": [0, 0, 0, 42, 42, 48, 48, 57, 57, 83, 84, 84, 88, 93, 96, 96, 100, 102, 124, 134, 134, 155, "…", 912, 924, 924, 926, 926, 938, 991], "ζ = 1/3*": [36, 44, 49, 49, 52, 56, 63, 66, 66, 72, 78, 82, 93, 101, 102, "…", 881, 919, 921, 929, 936], "ζ = 1/2": [41, 46, 53, 58, 61, 65, 75, 83, 87, 90, 91, 91, 91, 98, 100, "…", 897, 911, 914, 939, 946]}, "(0, 0, ζ)": {"ζ = 0": [0, 0, 0, 42, 42, 48, 48, 57, 57, 83, 84, 84, 89, 93, 96, 96, 100, 100, 124, 134, 134, 155, 155, 156, 158, "…", 888, 888, 924, 924, 926, 926, 991, 991], "ζ = 1/4*": [13, 13, 28, 36, 36, 52, 52, 57, 57, 78, 86, 86, 87, 88, 93, 93, 105, 105, 127, 127, 133, 153, 158, 158, "…", 887, 887, 924, 924, 925, 925, 991, 991], "ζ = 1/2": [25, 25, 25, 25, 55, 55, 55, 55, 55, 55, 87, 87, 89, 89, 89, 89, 116, 116, 116, 116, 145, 145, 159, 159, 160, 160, 160, 160, 167, 167, 168, 168, 168, 168, 174, 174, 174, 174, 188, 188, 188, 188, 188, 188, 206, 206, 206, 206, "…", 767, 767, 853, 853, 887, 887, 887, 887, 925, 925, 925, 925, 991, 991]}}, "density_of_states": {"bin_width_cm-1": 50, "percent_of_modes": [1, 8, 7, 10, 11, 9, 9, 6, 5, 5, 3, 4, 4, 5, 3, 1, 1, 3, 3, 0]}, "mean_frequency_cm-1": 378, "mean_frequency_by_element_cm-1": {"Y": 145, "Ta": 181, "O": 462}, "debye_temperature_of_the_mean_frequency_K": 724, "widest_gap_cm-1": 33, "branch_groups": [{"branches": 150, "range_cm-1": [0, 785], "kinetic_energy_percent": {"O": 68, "Ta": 28}}, {"branches": 12, "range_cm-1": [818, 991], "kinetic_energy_percent": {"O": 98}}], "zero_point_energy_meV_per_atom": 70.2, "vibrational_free_energy_meV_per_atom": {"50 K": 70, "100 K": 68, "200 K": 59, "298 K": 42, "600 K": -44, "1000 K": -212}, "vibrational_entropy_J_per_K_mol_atoms": {"50 K": 1.5, "100 K": 5.0, "200 K": 12.8, "298 K": 19.5, "600 K": 34.2, "1000 K": 46.3}, "isochoric_heat_capacity_J_per_K_mol_atoms": {"50 K": 3.0, "100 K": 7.8, "200 K": 14.8, "298 K": 18.6, "600 K": 22.8, "1000 K": 24.1}, "isochoric_specific_heat_at_298_K_J_per_g_K": 0.302, "mean_on_site_force_constant_N_per_m": {"Y": 139, "Ta": 495, "O": 248}, "rms_displacement_along_one_axis_at_298_K_Å": {"Y": 0.081, "Ta": 0.062, "O": 0.082}, "rms_displacement_along_one_axis_at_0_K_Å": {"Y": 0.039, "Ta": 0.027, "O": 0.055}, "rms_displacement_by_axis_at_298_K_Å": {"Y": {"c": 0.094, "perpendicular to c": 0.073}, "Ta": {"c": 0.056, "perpendicular to c": 0.064}, "O": {"c": 0.082, "perpendicular to c": 0.082}}}, "structure": {"cell": {"a": 6.211, "c": 19.904}, "sites": [["Y", "2a", 0, 0, 0], ["Ta", "2c", "1/3", "2/3", 0], ["Ta", "12l", 0.0268, 0.3334, 0.1557], ["O", "4g", 0, 0, 0.1312], ["O", "4h", "1/3", "2/3", 0.1663], ["O", "6k", 0.0447, 0.2899, 0.25], ["O", "12l", 0.0965, 0.378, 0.0559], ["O", "12l", 0.4205, 0.087, 0.6533]], "relaxed_in": "r²SCAN", "starting_structure": "a calculated one from the Materials Project"}, "ground_state": {"method": "r²SCAN", "program": "dft", "energy_above_hull_meV_per_atom": 0, "magnetic_order": "none"}, "notes_on_the_results": {"notes": ["For the interpolation, each force constant, apart from the dipoles' part, which is summed by Ewald's method, is shared among its pair's periodic images, with weights that fall as the seventh power of their distance, and the shares are then adjusted to meet Born and Huang's conditions of rotational invariance and zero stress. That leaves the modes at the superlattice's own wavevectors as they were calculated.", "The optical frequencies at Γ are without the shift of the longitudinal modes, which takes none above the highest.", "The zone's boundary is listed only where a wave doubles the cell. The softest mode there has 79% of its kinetic energy on Ta and 16% on O, and moves the atoms mostly perpendicular to c.", "The dispersion's lines are in the reciprocal axes of the conventional cell, and run from Γ up to the wave that doubles the primitive cell. A point with * is interpolated, which is least sure for the lowest branches, and can make a real mode imaginary, or an imaginary one real. At ζ = 0 the longitudinal modes have their shift for that direction. Only the lowest and the highest modes are listed, and … stands for the rest.", "The remaining notes are on the crystal's structure and ground state.", "The ground state's band edges weren't searched for again with spin–orbit coupling, so its gap with that may be too wide."]}, "run_times": {"this_property": ["r²SCAN single point (54 atoms, 32 k-points): 43 s on 4 vCPUs (AMD EPYC).", "r²SCAN single point, 128 runs: from 16 s (54 atoms, 32 k-points) to 84 s (108 atoms, 16 k-points) on 16 vCPUs (AMD EPYC), summing to 2.0 h.", "r²SCAN DFPT permittivity and Born charges with their ground state (54 atoms, 32 k-points, further k-points of its own for the field's response): 34 s on 16 vCPUs (AMD EPYC).", "phonopy, phonon spectrum and thermal properties from given force constants (54 atoms): 22 s on 4 vCPUs (Intel Xeon).", "phonopy, phonon spectrum and thermal properties from given force constants (54 atoms): 3.2 min on 1 vCPU (Intel Xeon).", "phonopy, phonon density of states from given force constants (54 atoms): 39 s on 1 vCPU (Intel Xeon).", "phonopy, phonon dispersion from given force constants (54 atoms): 6 s on 1 vCPU (Intel Xeon).", "Together these used 33 vCPU-hours."]}}